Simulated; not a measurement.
{"formula": "HoCrO4", "space_group": "I4_122", "property": "magnetic ordering temperature, exchange couplings and magnons", "method": {"name": "r²SCAN+U (U = 1 eV on Cr) fit to collinear orders' energies, with a classical Monte Carlo", "program": "Our DFT code and UppASD 6.0.2", "known_error": "On oxides and fluorides with a U it was mostly too low, and came within a quarter of the measured ordering temperature for 7 of 9 in our first test but only 1 of 11 in a second, where it gave 0.1 to 2 times the measured one, and it was far too high for a ferromagnetic iodide."}, "notes": ["The couplings are from the energies of collinear orders, with the relaxed crystal held. 13 runs were made, in cells of up to 24 atoms. The k-meshes have 54 to 125 points.", "The Curie–Weiss temperature is much rougher than an ordering temperature, and can have the wrong sign where couplings compete.", "A coupling's neighbours are the number of such pairs that an atom of its first site has, on average.", "With the same couplings, quantum spins S would have mean-field and Curie–Weiss temperatures (S + 1)/S times as large as these classical ones.", "With a U the couplings and magnons may still be too strong. Classical spins order too low, which can hide that in the temperature.", "The remaining notes are on the crystal's structure and ground state.", "Ho is calculated as trivalent, with its 4f electrons held in the core, so their moment and levels are left out. Its PAW file is pslibrary's, regenerated with an added f projector that was set by agreement with VASP.", "r²SCAN+U can choose the wrong magnetic order, or give one to a crystal that really has none.", "With a U, an order of the d orbitals can distort a crystal far more than it really does."], "structure": {"cell": {"a": 7.074, "c": 6.211}, "sites": [["Ho", "4a", 0, 0, 0], ["Cr", "4b", 0, 0, 0.5], ["O", "16g", 0.0049, 0.6835, 0.925]], "relaxed_in": "r²SCAN+U (U = 1 eV on Cr)", "starting_structure": "a measured one from the Crystallography Open Database"}, "values": {"curie_temperature_without_4f_moments_K": 45, "mean_field_temperature_without_4f_moments_K": 64, "curie_weiss_temperature_without_4f_moments_K": 64, "model_keeps_the_order": true, "magnon_bandwidth_meV": 63, "spin_wave_stiffness_meV_Å2": 97, "exchange_stiffness_pJ_per_m": 0.5, "mean_spins_with_what_they_induce_μB": {"Cr": 1.0}, "chief_couplings": [{"pair": "Cr–Cr", "distance_Å": 3.86, "neighbours": 4, "J_meV": 3.42}, {"pair": "Cr–Cr", "distance_Å": 5.85, "neighbours": 4, "J_meV": 0.52}, {"pair": "Cr–Cr", "distance_Å": 5.89, "neighbours": 4, "J_meV": 0.2}, {"pair": "Cr–Cr", "distance_Å": 5.89, "neighbours": 4, "J_meV": 0.1}, {"pair": "Cr–Cr", "distance_Å": 6.21, "neighbours": 2, "J_meV": -0.26}]}, "measured": ["The measured magnetic order is ferromagnetic, by neutron diffraction, at low temperature (quoted by Palacios et al., Journal of Solid State Chemistry, 2022). The calculation holds the 4f electrons of Ho in the core, and so leaves out their moments.", "The measured Curie temperature is 18 K, by magnetic susceptibility, on a polycrystal (Midya et al., arXiv:1309.1242, 2013). The calculation holds the 4f electrons of Ho in the core, and so leaves out their moments.", "A real order can be non-collinear, or repeat over a longer distance than any of the few arrangements that are calculated."], "ground_state": {"method": "r²SCAN+U", "program": "our DFT code", "energy_above_hull_meV_per_atom": 0, "magnetic_order_without_4f_moments": "ferromagnetic"}, "notes_on_the_results": {"notes": ["They are fitted to E = −Σ J e·e over pairs of unit vectors, so a positive J favours parallel spins. There are 6 couplings, out to 7.1 Å, which take in those of longer bonds. Of the couplings, 1 is too small to tell from none, and taken as none. The fit misses the energies by 0.06 meV per spin, where those energies span 16 meV per spin. The 4f spins of Ho are left out, since those electrons are held in the core. So these results are for the other spins alone. In the real crystal the 4f spins couple to those, which can change the order, its temperature and its magnons, most where the other spins' own couplings are weak.", "All of one atom's couplings add up to: Cr +16.4 meV.", "In the model this order is stable against every small turn, so no spiral, canting or other order lies lower.", "The magnons are from linear spin-wave theory without anisotropy. Their stiffness is the geometric mean of three principal values that run from 69 to 110 meV Å².", "The remaining notes are on the crystal's structure and ground state.", "The crystal's structure is within 0.1 Å of space group I4_1/amd.", "The crystal's relaxation began in space group I4_1/amd with 12 atoms in the primitive cell, and didn't keep that symmetry.", "In our tests on oxides of tetravalent or pentavalent Cr, so narrow a gap in r²SCAN with a U was typically a quarter of HSE06's. So it may be several times too narrow, though the only one that we could set against measurement was too wide."]}, "run_times": {"this_property": ["Our DFT code, r²SCAN+U single point, 5 runs (spin-polarised): from 19 s (12 atoms, 5×5×5 k-mesh) to 67 s (24 atoms, 54 k-points) on 4 vCPUs (AMD EPYC), summing to 3.6 min.", "Our DFT code, r²SCAN+U single point, 8 runs (24 atoms, spin-polarised): from 19 s (75 k-points) to 31 s (63 k-points) on 16 vCPUs (AMD EPYC), summing to 3.2 min.", "UppASD, classical Heisenberg Monte Carlo temperature scan with the model's ground state and spin waves (2 spins and 18 couplings per cell, supercells of some thousands of spins): 21 s on 16 vCPUs (AMD EPYC).", "Together these used 71 vCPU-minutes."]}}